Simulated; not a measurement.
{"formula": "Co2MnGe", "space_group": "Fm-3m", "property": "relaxed structure and ground state", "method": {"name": "MS2", "program": "VASP 6.6.1", "in_general": "The crystal is relaxed with density functional theory in VASP, a plane-wave PAW code, using MS2, a meta-GGA functional, with spin. DFT starts from a learned potential's guess (PET-MAD or PET-OMat) where that lies near the starting structure, and from the starting structure too where the guess goes far. A few collinear magnetic orders are tried wherever a moment survives, and the relaxation keeps the starting symmetry unless such an order lowers it. All this is at 0 K, for perfectly ordered crystals, without zero-point energy, spin–orbit coupling, a Hubbard U or long-range dispersion forces. VASP gives the energies, forces and stresses, and our own optimiser moves the atoms and the cell, with the stress corrected for the finite cutoff. In our tests, runs on one structure settled in states up to 0.17 eV per atom apart, and volumes were up to 8% too small.", "caveats": ["In our tests on magnetic metals, MS2's runs in VASP on one structure settled in states up to 0.17 eV per atom apart."]}, "structure": {"cell": {"a": 5.67}, "sites": [["Co", "8c", 0.25, 0.25, 0.25], ["Mn", "4a", 0, 0, 0], ["Ge", "4b", 0.5, 0.5, 0.5]], "relaxed_in": "MS2", "starting_structure": "a calculated one from the Materials Project", "before_relaxation": {"space_group": "Fm-3m", "cell": {"a": 5.686}, "sites": [["Co", "8c", 0.25, 0.25, 0.25], ["Mn", "4a", 0, 0, 0], ["Ge", "4b", 0.5, 0.5, 0.5]]}}, "values": {"volume_Å3_per_atom": 11.39, "density_g_per_cm3": 8.94, "formation_energy_eV_per_atom": -0.359, "band_gap_eV": 0.0, "magnetic_order": "ferromagnetic", "net_spin_moment_μB_per_formula_unit": 5.0, "largest_atomic_spin_moment_μB": 2.97}, "notes_on_the_results": {"notes": ["Relaxed Co₂MnGe: space group Fm-3m, 4 atoms in the primitive cell, 11.39 Å³ per atom, 8.94 g/cm³", "Neighbours: Co has 4 Ge at 2.46 Å, 4 Mn at 2.46 Å and 6 Co at 2.83 Å. Mn has 8 Co at 2.46 Å and 6 Ge at 2.83 Å. Ge has 8 Co at 2.46 Å and 6 Mn at 2.83 Å.", "Formation energy: −0.359 eV per atom, from ferromagnetic fcc Co (space group Fm-3m, not its usual form), antiferromagnetic distorted δ-Mn (space group I4/mmm, not its usual form) and Ge (space group Fd-3m).", "Magnetism: ferromagnetic, with a net moment of 5.00 μB per formula unit (μ₀M = 1.279 T). The moments within atomic spheres, whose radii are about 0.4 of each atom's shortest bond and so grow with it, are Co 1.04, Mn 2.97, Ge −0.03 μB.", "This is the lowest state found from nine collinear starts. On the structure relaxed from parallel spins, rougher runs with fewer k-points give the states these energies in meV per Co or Mn atom, by the share of pairs that are opposed: parallel, 0; 1/4 of Co–Mn at 2.46 Å and 1/3 of Co–Co at 2.84 Å, +136; 1/4 of Co–Mn at 2.46 Å and half of Co–Co at 2.84 Å, +162; Co opposed to Mn (all of Co–Mn at 2.46 Å and none of Co–Co at 2.84 Å) (2.2 μB on Mn), +314. With each relaxed and with the full k-points, the best other state of short period lies 156 meV per Co or Mn atom higher. An order that turns over less often, as with two layers up and two down, or unevenly, as with one spin in four, lies closer to parallel spins, at +136 meV per Co or Mn atom in the rougher runs, but isn't counted as the best other state. The list leaves out further states, from +208 up.", "Band gap (MS2): none, so it is a metal. The density of states at the Fermi level, averaged over about 0.1 eV, is 0.35 per eV per atom. Its spin polarisation is 100%, in favour of the majority spin. It is a half-metal: the minority spin has a gap of 1.69 eV, with the Fermi level 0.37 eV above the gap's lower edge."]}, "run_times": {"this_calculation": ["VASP, MS2 single point, 9 runs (light settings): from 2.0 min (4 atoms, 8×8×8 k-mesh) to 16 min (8 atoms, 256 k-points, spin-polarised) on 4 vCPUs (AMD EPYC), summing to 70 min.", "VASP, MS2 single point, 2 runs (spin-polarised): 12 min (8 atoms, 500 k-points) and 14 min (16 atoms, 128 k-points, light settings) on 16 vCPUs.", "The learned potential PET-OMat, finite-difference Hessian to precondition DFT's relaxation, 5 runs: from 7 s (8 atoms) to 12 s (4 atoms) on 4 vCPUs, summing to 48 s.", "VASP, MS2 relaxation, 5 runs (spin-polarised): from 2.4 min (4 atoms, 432 k-points, 2 steps) to 32 min (8 atoms, 216 k-points, 8 steps) on 16 vCPUs, summing to 72 min.", "VASP, MS2 single point with band energies (4 atoms, 13×13×13 k-mesh, bands at 120 k-points, spin-polarised): 7.0 min on 16 vCPUs (AMD EPYC).", "Together these used 33 vCPU-hours."]}}